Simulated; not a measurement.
{"formula": "Cs2CuCl4", "space_group": "Pnma", "property": "sound speeds, the Debye temperature, and rough estimates of the thermal conductivity", "method": {"name": "Christoffel's equation for sound, starting from the crystal as relaxed in PBE+D3", "program": "dft", "run_in": "PBE+D3", "by_quantity": ["Debye temperature, longitudinal speed of sound, transverse speed of sound: PBE+D3, from the elastic constants"], "in_general": "The elastic constants, from strained cells in the ground state's own method, give the speeds and the Debye temperature. Cahill's model gives the conductivity of a glass, and Slack's formula a rough one for the crystal, with no scattering calculated and the anharmonicity guessed from Poisson's ratio. In our test on 51 measured crystals, with r²SCAN's elastic constants, Slack's was typically off by a factor of 2.6, either way. The ground state's own program gives the stresses. Our own scripts fit the elastic constants to them, and apply the published formulas."}, "caution": "Some of these results are doubtful; see the notes after them.", "values": {"longitudinal_sound_speed_of_a_polycrystal_in_km/s": 2.32, "shear_sound_speed_of_a_polycrystal_in_km/s": 1.05, "Debye_mean_of_the_sound_speeds_in_km/s": 1.15, "highest_sound_speed_in_any_direction_in_km/s": 2.65, "lowest_sound_speed_in_any_direction_in_km/s": 0.5, "acoustic_impedance_of_a_polycrystal_in_MRayl": 7.9, "Debye_temperature_from_the_elastic_constants_in_K": 107, "least_lattice_thermal_conductivity_at_300_K_by_Cahill's_model_in_W/(m_K)": 0.24, "lattice_thermal_conductivity_at_300_K_by_Slack's_formula_in_W/(m_K)": 0.1}, "structure": {"cell": {"a": 9.814, "b": 7.602, "c": 12.28}, "sites": [["Cs", "4c", 0.0119, 0.25, 0.1709], ["Cs", "4c", 0.1346, 0.25, 0.6036], ["Cu", "4c", 0.2306, 0.25, 0.917], ["Cl", "4c", 0.0049, 0.25, 0.8765], ["Cl", "4c", 0.3495, 0.25, 0.0747], ["Cl", "8d", 0.2118, 0.0178, 0.358]], "relaxed_in": "PBE+D3", "starting_structure": "a measured one from the Crystallography Open Database"}, "notes_on_the_results": {"notes": ["Sound, from the elastic constants by the DFT code's PBE+D3: in a polycrystal 2.32 km/s lengthwise and 1.05 in shear, from a bulk modulus of 13.4 GPa, a shear modulus of 3.7 GPa and a density of 3.42 g/cm³. Its acoustic impedance is 7.9 MRayl.", "The three waves' speeds in km/s are 2.54, 1.27 and 1.01 along a; 2.65, 1.01 and 0.50 along b; 2.61, 1.27 and 0.50 along c. Over all directions they range from 0.50 to 2.65.", "Debye temperature: 107 K, from a mean speed of 1.15 km/s, which is over the single crystal's directions and weights the slowest waves most.", "Cahill's model gives 0.24 W/(m K) at 300 K for the conductivity that its lattice would have as a glass, which is roughly the least that it could have.", "Slack's formula gives 0.052 W/(m K) at 300 K, for 28 atoms in the primitive cell and a Grüneisen parameter of 2.33, which is only guessed from Poisson's ratio, 0.37. No scattering of phonons was calculated. That is under the value for a glass, so one of the two estimates has failed here."]}, "run_times": {"this_calculation": ["PBE+D3 relaxation in a fixed cell for the elastic constants, 9 runs (56 atoms, 36 k-points, spin-polarised): from 2.5 min (4 steps) to 12 min (6 steps) on 16 vCPUs, summing to 54 min.", "PBE+D3 single point for the elastic constants (56 atoms, 36 k-points, spin-polarised): 2.0 min on 16 vCPUs (Intel Xeon).", "Together these used 15 vCPU-hours."]}}